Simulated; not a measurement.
{"material": "amorphous BYO₃ on GaN", "family": "amorphous insulators on GaN and silicon carbide", "design": {"channel": "GaN", "host": "Y", "guest": "B", "share": 0.5, "nitrogen": 0}, "what": "one cell of amorphous BYO₃", "formula": "Y22B22O66", "method": "Quenched from the melt with the learned potential PET-MAD, which also gave the vibrations, and relaxed with its cell in r²SCAN (our DFT code). The gap with vibrations is from one snapshot, so its difference from the gap at rest is noisy. A gap is at Γ. It passes over one filled level for every 20 anions, and up to as many empty ones that are spread over fewer than ten atoms. The optical permittivity is from r²SCAN in VASP.", "check_against_measurements": {"summary": "Barriers for holes were compared with 18 photoemission values from three groups, mostly of simple oxides on GaN. A change of insulator within one group's values was 0.63 eV off, against 1.03 eV for predicting no change, but among the metal oxides alone it was hardly better than predicting no change. Barriers for electrons failed the same check (1.6 eV off, no better than no change), and oxynitrides, the interface's own dipole and the other properties are unchecked.", "properties": {"barrier for holes": {"bar": "missed, with an error in a change of 0.63 eV, where 0.5 was allowed and predicting no change gives 1.03", "least_change_taken_as_resolved": "0.65 eV"}}, "failed": {"barrier for electrons": "an error in a change of 1.63 eV, against a bar of 0.50 and 1.60 for predicting no change"}}, "known_limit": "Against 12 measured cases on GaN and SiC, ten of this method's conduction edges were within about 0.8 eV, as often high as low. MgO's was about 3 eV too low, and that of an oxide of Al and Ti 1.5 eV too high. So a change in the barrier for electrons between insulators was no better than predicting none.", "caveats": ["By our own rule, a cell is partly crystallised if its cations' strongest Bragg peak is over half a perfect crystal's. Glassy ones have 0.15 to 0.4 of it, and some lie between.", "The hybrid's gaps of these glasses can miss those of real films by about 2 eV either way. Silica's is 9.9 eV against a measured 8.9 (Afanas'ev and Stesmans, 2000), and MgO's barriers on GaN are 2.3 eV for holes and 0.1 for electrons, against a measured 1.2 and 2.8 (Supardan and colleagues, 2019)."], "quench_ps": 14.1, "partly_crystallised": false, "density_g_cm3": 3.916, "optical_permittivity_zz": 3.106, "gap_ev": {"r2scan": 5.166, "hse06": 6.278, "dielectric_dependent_pbe0": 7.71, "dielectric_dependent_pbe0_with_vibrations": 7.337}, "cations": {"B": {"anions_around": 3.0, "median_bond_angstrom": 1.376}, "Y": {"anions_around": 7.0, "median_bond_angstrom": 2.317}}, "largest_force_left_ev_angstrom": 0.041, "structure_from_learned_potential": {"lattice_angstrom": [[11.167, 0.0, 0.0], [0.0, 11.167, 0.0], [0.0, 0.0, 11.167]], "sites_fractional": [["O", 0.3732, 0.2093, 0.6156], ["Y", 0.2938, 0.9424, 0.9826], ["O", 0.7026, 0.607, 0.6446], ["O", 0.2278, 0.7288, 0.7444], ["O", 0.2441, 0.1745, 0.1858], ["Y", 0.9861, 0.8806, 0.2046], ["Y", 0.5876, 0.856, 0.2105], ["Y", 0.2356, 0.6374, 0.1032], ["B", 0.2356, 0.0585, 0.2214], ["O", 0.8868, 0.6965, 0.1753], ["B", 0.9979, 0.4515, 0.7722], ["O", 0.1861, 0.7746, 0.954], ["O", 0.592, 0.4649, 0.8402], ["O", 0.1719, 0.3631, 0.9421], ["O", 0.4192, 0.1009, 0.9686], ["O", 0.9652, 0.8409, 0.7599], ["B", 0.18, 0.7154, 0.3472], ["O", 0.5511, 0.1909, 0.3573], ["Y", 0.4638, 0.3446, 0.4993], ["O", 0.1886, 0.9692, 0.1554], ["B", 0.5855, 0.5987, 0.6062], ["B", 0.6332, 0.2693, 0.3063], ["B", 0.5539, 0.0717, 0.3122], ["O", 0.1612, 0.0917, 0.9078], ["O", 0.5536, 0.6644, 0.0351], ["O", 0.4255, 0.4392, 0.3201], ["O", 0.5785, 0.2672, 0.9046], ["B", 0.6282, 0.9524, 0.7631], ["O", 0.4526, 0.3895, 0.1203], ["O", 0.7474, 0.6063, 0.3132], ["Y", 0.8831, 0.5554, 0.0293], ["B", 0.521, 0.3714, 0.866], ["O", 0.9431, 0.4102, 0.3768], ["O", 0.5124, 0.0477, 0.2005], ["O", 0.0484, 0.3575, 0.7103], ["Y", 0.7717, 0.4945, 0.4874], ["O", 0.0798, 0.5346, 0.0397], ["B", 0.2278, 0.4128, 0.484], ["O", 0.6076, 0.2445, 0.6333], ["O", 0.0248, 0.339, 0.0924], ["B", 0.8049, 0.7045, 0.2668], ["O", 0.2526, 0.3042, 0.4304], ["O", 0.9592, 0.5585, 0.526], ["O", 0.7755, 0.8198, 0.3024], ["Y", 0.6127, 0.1, 0.03], ["B", 0.0102, 0.4824, 0.4472], ["B", 0.907, 0.8842, 0.6618], ["B", 0.4692, 0.7479, 0.0027], ["O", 0.0606, 0.5577, 0.7644], ["O", 0.297, 0.9966, 0.7773], ["O", 0.4574, 0.7936, 0.8873], ["Y", 0.5878, 0.5184, 0.2203], ["O", 0.6541, 0.0486, 0.8368], ["B", 0.3731, 0.4156, 0.2143], ["Y", 0.2349, 0.1219, 0.5269], ["O", 0.7421, 0.4293, 0.108], ["O", 0.7995, 0.3297, 0.6203], ["O", 0.5638, 0.5115, 0.5235], ["Y", 0.6273, 0.6637, 0.8324], ["O", 0.6063, 0.983, 0.3747], ["O", 0.3958, 0.7959, 0.0911], ["O", 0.1195, 0.7339, 0.2415], ["O", 0.0486, 0.1653, 0.4433], ["Y", 0.7587, 0.3125, 0.825], ["B", 0.2293, 0.7002, 0.8652], ["O", 0.9973, 0.1485, 0.2369], ["O", 0.5007, 0.6722, 0.6568], ["O", 0.2542, 0.4276, 0.1829], ["O", 0.9023, 0.4449, 0.8525], ["O", 0.9447, 0.9917, 0.3678], ["Y", 0.3259, 0.267, 0.0247], ["O", 0.7896, 0.2362, 0.0243], ["B", 0.7193, 0.2377, 0.5819], ["Y", 0.7813, 0.9536, 0.4715], ["O", 0.5356, 0.9667, 0.6828], ["O", 0.135, 0.477, 0.4303], ["Y", 0.3892, 0.8304, 0.6843], ["O", 0.2943, 0.4532, 0.576], ["O", 0.899, 0.1785, 0.8272], ["O", 0.8916, 0.8101, 0.5636], ["Y", 0.4746, 0.1419, 0.7623], ["Y", 0.1011, 0.3144, 0.282], ["O", 0.507, 0.6844, 0.2926], ["O", 0.2837, 0.5959, 0.9039], ["B", 0.7437, 0.3084, 0.1101], ["O", 0.8674, 0.9989, 0.649], ["Y", 0.9519, 0.1825, 0.6416], ["O", 0.944, 0.9678, 0.0409], ["O", 0.6877, 0.8476, 0.7721], ["O", 0.6568, 0.3726, 0.3608], ["O", 0.7974, 0.6881, 0.9287], ["O", 0.3999, 0.354, 0.8449], ["B", 0.0948, 0.4129, 0.0239], ["B", 0.993, 0.1032, 0.3497], ["Y", 0.9852, 0.1545, 0.0001], ["B", 0.3275, 0.9318, 0.4001], ["O", 0.2957, 0.6606, 0.3184], ["B", 0.3986, 0.7262, 0.3208], ["O", 0.129, 0.0976, 0.6918], ["Y", 0.0521, 0.7041, 0.6283], ["O", 0.2754, 0.031, 0.3416], ["O", 0.6778, 0.2392, 0.1945], ["O", 0.3912, 0.85, 0.3358], ["Y", 0.2367, 0.4545, 0.769], ["B", 0.1911, 0.063, 0.7913], ["O", 0.7679, 0.1531, 0.5113], ["O", 0.3219, 0.9353, 0.5198], ["Y", 0.8261, 0.878, 0.9127], ["O", 0.6793, 0.9219, 0.0561], ["O", 0.1496, 0.7437, 0.4574]]}, "structure_after_r2scan": {"lattice_angstrom": [[11.322, 0.175, 0.338], [0.175, 11.272, 0.449], [0.338, 0.449, 10.827]], "sites_fractional": [["O", 0.368, 0.2042, 0.6066], ["Y", 0.2967, 0.9455, 0.9876], ["O", 0.6803, 0.6243, 0.626], ["O", 0.2262, 0.7276, 0.7453], ["O", 0.2355, 0.1719, 0.1838], ["Y", 0.9876, 0.8802, 0.2158], ["Y", 0.5973, 0.8594, 0.241], ["Y", 0.2298, 0.6331, 0.1163], ["B", 0.227, 0.0552, 0.2235], ["O", 0.8931, 0.7219, 0.1471], ["B", 0.0047, 0.4466, 0.7635], ["O", 0.1817, 0.7889, 0.9582], ["O", 0.6127, 0.462, 0.8368], ["O", 0.193, 0.3895, 0.9229], ["O", 0.4218, 0.1024, 0.9662], ["O", 0.9661, 0.8168, 0.7743], ["B", 0.1828, 0.7215, 0.3533], ["O", 0.5445, 0.1917, 0.3645], ["Y", 0.4583, 0.3498, 0.4933], ["O", 0.1786, 0.9706, 0.1628], ["B", 0.5654, 0.5942, 0.6099], ["B", 0.6345, 0.2662, 0.3164], ["B", 0.5569, 0.0754, 0.3224], ["O", 0.1671, 0.1024, 0.9092], ["O", 0.5285, 0.6434, 0.031], ["O", 0.4214, 0.445, 0.3038], ["O", 0.5981, 0.2574, 0.8761], ["B", 0.6337, 0.9402, 0.7686], ["O", 0.4574, 0.3644, 0.1134], ["O", 0.7522, 0.6021, 0.2696], ["Y", 0.8878, 0.543, 0.0517], ["B", 0.5424, 0.3664, 0.8493], ["O", 0.962, 0.4283, 0.3701], ["O", 0.519, 0.0515, 0.2112], ["O", 0.9925, 0.3573, 0.6909], ["Y", 0.7576, 0.5012, 0.4776], ["O", 0.0848, 0.5397, 0.0394], ["B", 0.2136, 0.4286, 0.491], ["O", 0.5933, 0.2416, 0.6085], ["O", 0.0351, 0.34, 0.072], ["B", 0.8093, 0.7087, 0.2457], ["O", 0.218, 0.3231, 0.4352], ["O", 0.9311, 0.5775, 0.5121], ["O", 0.7822, 0.8074, 0.3108], ["Y", 0.6168, 0.0973, 0.0222], ["B", 0.0044, 0.5029, 0.4483], ["B", 0.9129, 0.8746, 0.6767], ["B", 0.4562, 0.7417, 0.0064], ["O", 0.0904, 0.5313, 0.7385], ["O", 0.2982, 0.9974, 0.7783], ["O", 0.4588, 0.8026, 0.8895], ["Y", 0.5836, 0.5202, 0.1965], ["O", 0.6437, 0.0364, 0.8348], ["B", 0.3764, 0.4059, 0.202], ["Y", 0.2353, 0.1284, 0.5204], ["O", 0.7413, 0.4158, 0.1067], ["O", 0.7785, 0.3314, 0.6107], ["O", 0.5538, 0.5091, 0.5301], ["Y", 0.63, 0.6595, 0.8349], ["O", 0.6124, 0.9864, 0.3907], ["O", 0.3809, 0.7851, 0.0977], ["O", 0.1097, 0.7213, 0.2572], ["O", 0.0458, 0.1554, 0.4322], ["Y", 0.7882, 0.3331, 0.8252], ["B", 0.2285, 0.7146, 0.8739], ["O", 0.9843, 0.1568, 0.2282], ["O", 0.4726, 0.6473, 0.6776], ["O", 0.2588, 0.4217, 0.1739], ["O", 0.9229, 0.4595, 0.8655], ["O", 0.9318, 0.9945, 0.3701], ["Y", 0.3265, 0.2692, 0.0135], ["O", 0.7899, 0.2303, 0.024], ["B", 0.7103, 0.2386, 0.5759], ["Y", 0.7771, 0.9537, 0.4966], ["O", 0.5512, 0.9516, 0.6777], ["O", 0.125, 0.5144, 0.4666], ["Y", 0.3929, 0.8343, 0.6908], ["O", 0.2973, 0.4553, 0.568], ["O", 0.8959, 0.1718, 0.8296], ["O", 0.8965, 0.8104, 0.5751], ["Y", 0.4816, 0.1369, 0.7515], ["Y", 0.0949, 0.3101, 0.272], ["O", 0.5094, 0.6808, 0.2927], ["O", 0.2958, 0.6177, 0.9208], ["B", 0.7483, 0.2955, 0.1165], ["O", 0.8772, 0.9911, 0.6637], ["Y", 0.945, 0.1768, 0.6365], ["O", 0.9391, 0.9651, 0.0458], ["O", 0.7024, 0.8407, 0.7867], ["O", 0.6477, 0.3725, 0.36], ["O", 0.7802, 0.6616, 0.9472], ["O", 0.4225, 0.3629, 0.8302], ["B", 0.1057, 0.424, 0.0067], ["B", 0.9831, 0.1026, 0.3448], ["Y", 0.9835, 0.1485, 0.002], ["B", 0.3268, 0.9268, 0.4061], ["O", 0.2961, 0.6657, 0.3213], ["B", 0.4, 0.7244, 0.3198], ["O", 0.1274, 0.0984, 0.6916], ["Y", 0.0518, 0.6947, 0.6202], ["O", 0.2704, 0.0225, 0.3416], ["O", 0.6977, 0.225, 0.2159], ["O", 0.3963, 0.8443, 0.3462], ["Y", 0.2856, 0.5066, 0.7631], ["B", 0.1933, 0.0681, 0.7913], ["O", 0.7719, 0.1514, 0.5184], ["O", 0.3302, 0.9407, 0.5269], ["Y", 0.832, 0.8487, 0.9423], ["O", 0.6771, 0.913, 0.0661], ["O", 0.1616, 0.7714, 0.4592]]}, "run_times": ["r²SCAN and HSE06 on the channel's crystal in our DFT code (4 atoms): 11 s on 16 vCPUs (Intel Xeon).", "melt, quench and vibrations of the glass with PET-MAD, 6 runs (110 atoms): 955 to 2,350 s each on 4 vCPUs (AMD EPYC, Intel Xeon).", "r²SCAN relaxation of the glass in our DFT code, 6 runs (110 atoms): 108 to 601 s each on 16 vCPUs (AMD EPYC, Intel Xeon).", "levels of the glass in our DFT code, once with HSE06 and twice with dielectric-dependent PBE0, 6 runs (110 atoms): 161 to 484 s each on 16 vCPUs (AMD EPYC, Intel Xeon).", "melt and quench of the insulator on the channel with PET-MAD, 10 runs (297 atoms): 706 to 1,628 s each on 16 vCPUs (AMD EPYC, Intel Xeon).", "r²SCAN relaxation of the stack in our DFT code, 10 runs (387 atoms): 352 to 535 s each on 16 vCPUs (AMD EPYC, Intel Xeon)."]}